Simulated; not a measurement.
{"formula": "LuVO4", "space_group": "I4_1/amd", "property": "electronic permittivity and Born charges", "method": {"name": "HSE06 perturbation theory, with the ions held, on the structure from r²SCAN", "program": "dft", "known_error": "In our tests of HSE06 on 19 crystals without moments, the electronic permittivity was typically 2% from the measured one, and at worst 35% too low."}, "notes": ["The indices and the reflectance, at normal incidence, hold well below the gap and above the vibrations, and the polarisability is by Clausius and Mossotti's relation. A single permittivity is a mean over directions, and the single index and the reflectance follow from the mean electronic permittivity. The principal indices are listed lowest first, and the birefringence is their spread.", "Tensors have x along a and y in the plane of a and b, and a Born tensor is that of the atom at its site's listed position, with a row for each direction of the field.", "The structure's stability wasn't tested in HSE06.", "The remaining notes are on the crystal's structure and ground state.", "In our tests on thirteen oxides of pentavalent V, the gap in r²SCAN was from 13% narrower than the measured one to 30% wider, and more often wider."], "values": {"electronic_permittivity": 3.89, "refractive_index": 1.97, "principal_refractive_indices": [1.914, 1.914, 2.083], "birefringence": 0.168, "reflectance_below_the_gap": 0.107, "electronic_polarisability_Å3_per_formula_unit": 8.96, "electronic_permittivity_tensor": [[3.66, 0, 0], [0, 3.66, 0], [0, 0, 4.34]], "born_charges_e": [{"site": "Lu", "mean": 4.32, "tensor": [[4.14, 0, 0], [0, 4.14, 0], [0, 0, 4.7]]}, {"site": "V", "mean": 4.01, "tensor": [[3.57, 0, 0], [0, 3.57, 0], [0, 0, 4.9]]}, {"site": "O", "mean": -2.08, "tensor": [[-0.83, 0, 0], [0, -3.02, -1.21], [0, -1.17, -2.4]]}]}, "structure": {"origin_choice": 2, "cell": {"a": 7.017, "c": 6.214}, "sites": [["Lu", "4a", 0, 0.75, 0.125], ["V", "4b", 0, 0.25, 0.375], ["O", "16h", 0, 0.0632, 0.1995]], "relaxed_in": "r²SCAN", "starting_structure": "a measured one from the Crystallography Open Database"}, "ground_state": {"method": "r²SCAN", "program": "dft", "energy_above_hull_meV_per_atom": 0, "magnetic_order": "none"}, "run_times": {"this_property": ["HSE06 single point (12 atoms, 3×3×3 k-mesh): 25 s on 16 vCPUs (AMD EPYC).", "HSE06 DFPT permittivity and Born charges with their ground state (12 atoms, 3×3×3 k-mesh): 63 s on 16 vCPUs (AMD EPYC).", "Together these used 23 vCPU-minutes."]}}